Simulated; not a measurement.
{"material": "amorphous Zr₅₅Ta₃₀Ba₁₀La₅ oxide", "family": "amorphous high-κ oxides", "design": {"base": "Zr", "second": "Ta", "second_percent": 30, "third": "La", "third_percent": 5, "fourth": "Ba", "fourth_percent": 10, "nitrogen": 0}, "nominal_atomic_percent": {"Ba": 3.31, "La": 1.65, "O": 66.94, "Ta": 9.92, "Zr": 18.18}, "method": "One cell of this glass, which learned potentials quenched from the melt and DFT then relaxed. One cell's values scatter about the glass's. Springs kept the hot anions from pairing. So fast a quench leaves more disorder than a real glass has, and the composition may really crystallise or unmix. VASP then calculated the cells in r²SCAN+rVV10 at one k-point, without spin. A cell counts as relaxed if no force is over 0.15 eV/Å. A learned potential proposes how the ions follow a strain or a field, and directions in which it slides are pinned. That can leave one cell's modulus a fifth too high. The moduli are Voigt's averages, an upper bound. Neighbours are counted within 1.32 times the cation's usual distance to its three nearest anions, and their means are over the cations. The mean bond length averages each kind of bond's median. The formation energy is from the elements' crystals and molecules, whose runs had their own cutoff and k-meshes, with no correction. The electrons' responses are plain r²SCAN's. The spectrum is of independent electrons on a finer mesh, with the empty bands raised by HSE06's shift. Tauc's line is fitted where α is 30,000 to 200,000 per cm, and no gap is given where it ends well below the cells' lowest transitions. The index is at 633 nm, from ε∞ in a finite field, with that spectrum's dispersion.", "check_against_measurements": {"summary": "Against measurements on dense films and bulk glasses of oxides and oxynitrides, this method's mean error, and its root-mean-square error in a change, were: density 1% low and 5% (45 cases); Young's modulus 18% low and 21% (29 cases); index 1% high and 3% (34 cases); dielectric constant κ 3% low and 37% (76 cases); Tauc gap 13% low and 23% (31 cases, and 1 with no value). Over amorphous materials of all sorts, they were 1% high and 2% for 50 bond lengths, and 1% high and 13% for 53 coordination numbers. No formation energy or thermal conductivity was compared.", "properties": {"density": {"bar": "met", "least_change_taken_as_resolved": "12%"}, "Young's modulus": {"bar": "missed, with an error in a change of 21% (23% among films), against a bar of 11% and 64% for predicting no change", "least_change_taken_as_resolved": "26%"}, "refractive index": {"bar": "missed, with an error in a change of 4.1% among films, against a bar of 3.5% and 19% for predicting no change", "least_change_taken_as_resolved": "7%"}, "dielectric constant κ": {"bar": "missed, with an error in a change of 37% (45% among films), against a bar of 15% and 90% for predicting no change", "least_change_taken_as_resolved": "57%"}, "Tauc gap": {"bar": "missed, with an error in a change of 23%, against a bar of 9% and 39% for predicting no change", "least_change_taken_as_resolved": "26%"}, "mean bond length": {"bar": "missed, with an error in a change of 2.7% among films, against a bar of 2% and 22% for predicting no change", "least_change_taken_as_resolved": "4%"}, "mean coordination number": {"bar": "missed, with an error in a change of 13% (15% among films), against a bar of 10% and 69% for predicting no change", "least_change_taken_as_resolved": "17%"}}}, "known_limit": "In the comparison with measurements, five of nine films with much La or Zr had a calculated κ of 1.6 to 1.8 times the measured one, though two of LaLuO₃ had a third too little. So a rise in κ that comes from adding either may not be real.", "atoms_in_the_cell": {"Ba": 3, "La": 2, "O": 67, "Ta": 10, "Zr": 18}, "density_g_per_cm3": 6.381, "youngs_modulus_gpa": 119.325, "mean_coordination": 6.636, "mean_bond_length_angstrom": 2.225, "formation_energy_ev_per_atom": -3.466, "bulk_modulus_gpa": 103.233, "shear_modulus_gpa": 45.636, "failures": [], "structure_from_the_learned_potential": {"cubic_cell_side_angstrom": 11.094, "positions_angstrom": {"Ba": [[0.004, 6.648, 0.927], [9.32, 2.547, 2.54], [10.91, 5.968, 6.002]], "La": [[8.429, 9.001, 6.311], [7.647, 8.693, 0.617]], "O": [[7.387, 7.292, 4.765], [6.32, 0.188, 2.916], [3.177, 10.207, 0.949], [5.052, 10.805, 7.599], [2.68, 5.971, 8.056], [6.177, 2.189, 9.184], [0.796, 6.581, 3.484], [4.12, 3.939, 4.714], [8.212, 3.317, 11.086], [3.235, 6.53, 10.865], [8.831, 5.067, 1.751], [7.909, 0.412, 6.532], [9.007, 7.768, 2.642], [9.095, 1.871, 8.752], [2.446, 0.407, 5.37], [3.483, 1.52, 0.746], [9.354, 2.786, 6.087], [2.354, 8.971, 4.642], [6.641, 5.13, 9.637], [0.259, 9.202, 1.827], [4.563, 7.369, 4.23], [5.814, 8.014, 10.43], [5.487, 9.585, 1.299], [8.212, 5.421, 6.749], [9.515, 4.739, 8.987], [3.338, 5.462, 2.657], [0.396, 1.066, 6.806], [10.339, 8.597, 4.968], [2.538, 5.855, 5.484], [6.654, 4.774, 3.952], [0.793, 2.419, 9.275], [6.001, 9.595, 5.316], [2.798, 8.066, 2.16], [10.153, 10.243, 7.258], [1.193, 7.947, 9.652], [7.498, 2.121, 4.392], [3.986, 4.015, 8.962], [8.361, 6.604, 10.764], [5.104, 0.965, 5.428], [0.612, 10.758, 9.608], [3.732, 9.067, 9.522], [0.778, 5.003, 10.071], [6.594, 6.231, 1.825], [8.522, 10.4, 4.272], [2.837, 3.76, 0.209], [9.413, 7.633, 8.089], [9.134, 4.984, 4.296], [9.098, 10.445, 1.777], [9.558, 1.224, 0.018], [7.154, 10.426, 9.703], [4.708, 2.357, 2.827], [3.601, 1.408, 9.124], [6.751, 7.924, 7.625], [1.042, 0.684, 1.457], [5.617, 4.037, 0.803], [1.926, 2.679, 3.167], [0.181, 3.304, 0.915], [4.264, 8.36, 6.886], [3.28, 2.587, 6.687], [9.779, 9.114, 10.588], [5.997, 1.249, 0.464], [2.365, 10.155, 7.383], [3.673, 0.046, 3.285], [0.841, 8.252, 7.045], [5.977, 3.325, 6.691], [5.382, 5.865, 6.477], [0.288, 10.666, 3.897]], "Ta": [[6.897, 0.384, 4.637], [9.935, 9.47, 3.254], [9.562, 1.248, 7.08], [8.054, 6.083, 3.227], [1.804, 2.44, 1.36], [2.605, 5.124, 9.87], [2.589, 6.783, 3.778], [5.677, 7.506, 5.65], [4.77, 0.253, 1.684], [7.31, 5.038, 0.295]], "Zr": [[4.991, 4.354, 2.831], [4.614, 2.706, 10.563], [10.699, 10.728, 0.363], [7.603, 1.257, 10.262], [3.448, 2.02, 4.493], [2.535, 8.057, 8.141], [10.757, 8.905, 8.835], [3.826, 4.653, 6.651], [4.008, 8.404, 0.364], [2.052, 9.915, 2.698], [3.973, 10.203, 5.846], [10.314, 3.335, 10.069], [0.818, 10.057, 5.856], [5.002, 1.763, 7.548], [8.092, 6.1, 8.603], [7.581, 3.919, 5.655], [1.751, 0.928, 8.451], [5.691, 9.213, 8.779]]}}, "structure_relaxed_by_dft": {"cubic_cell_side_angstrom": 11.07, "positions_angstrom": {"Ba": [[11.055, 6.651, 0.903], [9.357, 2.555, 2.568], [10.89, 5.912, 6.026]], "La": [[8.41, 8.974, 6.292], [7.632, 8.671, 0.635]], "O": [[7.389, 7.273, 4.75], [6.315, 0.188, 2.9], [3.159, 10.196, 0.949], [5.056, 10.774, 7.575], [2.659, 5.964, 8.028], [6.177, 2.187, 9.173], [0.767, 6.577, 3.481], [4.115, 3.924, 4.724], [8.178, 3.305, 11.06], [3.249, 6.51, 10.839], [8.816, 5.056, 1.729], [7.868, 0.421, 6.522], [9.002, 7.759, 2.626], [9.057, 1.867, 8.737], [2.425, 0.396, 5.36], [3.468, 1.522, 0.774], [9.346, 2.782, 6.078], [2.347, 8.924, 4.633], [6.597, 5.118, 9.61], [0.264, 9.182, 1.818], [4.57, 7.299, 4.192], [5.801, 7.979, 10.405], [5.472, 9.555, 1.305], [8.199, 5.403, 6.729], [9.459, 4.73, 8.969], [3.287, 5.421, 2.648], [0.391, 1.041, 6.751], [10.321, 8.585, 4.962], [2.535, 5.836, 5.471], [6.639, 4.769, 3.935], [0.782, 2.455, 9.153], [5.984, 9.561, 5.287], [2.794, 8.046, 2.159], [10.106, 10.233, 7.256], [1.2, 7.931, 9.645], [7.496, 2.113, 4.374], [3.98, 4.009, 8.932], [8.34, 6.599, 10.721], [5.094, 0.96, 5.411], [0.618, 10.765, 9.565], [3.735, 9.067, 9.502], [0.759, 4.995, 10.046], [6.601, 6.262, 1.812], [8.499, 10.373, 4.258], [2.825, 3.749, 0.193], [9.405, 7.611, 8.062], [9.119, 4.946, 4.272], [9.088, 10.452, 1.766], [9.572, 1.247, 0.007], [7.145, 10.39, 9.712], [4.686, 2.341, 2.834], [3.607, 1.399, 9.132], [6.741, 7.896, 7.608], [1.035, 0.703, 1.478], [5.598, 4.039, 0.821], [1.892, 2.696, 3.204], [0.192, 3.307, 0.909], [4.255, 8.328, 6.856], [3.256, 2.548, 6.7], [9.77, 9.097, 10.571], [5.969, 1.242, 0.459], [2.368, 10.131, 7.364], [3.679, 0.018, 3.313], [0.836, 8.24, 7.043], [5.958, 3.306, 6.661], [5.382, 5.84, 6.481], [0.293, 10.651, 3.885]], "Ta": [[6.875, 0.381, 4.633], [9.911, 9.454, 3.24], [9.534, 1.235, 7.071], [8.042, 6.074, 3.214], [1.814, 2.455, 1.385], [2.592, 5.121, 9.833], [2.566, 6.765, 3.775], [5.664, 7.477, 5.63], [4.762, 0.252, 1.693], [7.285, 5.03, 0.289]], "Zr": [[4.959, 4.345, 2.842], [4.601, 2.694, 10.545], [10.702, 10.718, 0.352], [7.607, 1.263, 10.265], [3.423, 2.01, 4.495], [2.536, 8.055, 8.123], [10.735, 8.893, 8.815], [3.825, 4.63, 6.662], [3.996, 8.384, 0.365], [2.052, 9.895, 2.696], [3.961, 10.175, 5.817], [10.297, 3.341, 10.04], [0.802, 10.035, 5.841], [5.017, 1.748, 7.545], [8.041, 6.111, 8.572], [7.574, 3.903, 5.63], [1.774, 0.953, 8.385], [5.692, 9.199, 8.777]]}}, "run_times": ["melt and quench on the learned potential PET-MAD-S 1.6 (with VASP's single points, to correct its pressure), 6 runs (96 to 100 atoms): 6,187 to 7,131 s each on 4 vCPUs (AMD EPYC).", "r²SCAN+rVV10 relaxation in VASP, 6 runs (96 to 100 atoms): 647 to 3,022 s each on 16 vCPUs (AMD EPYC, Intel Xeon).", "r²SCAN response to a field in VASP, 4 runs (96 to 100 atoms): 2,148 to 2,673 s each on 16 vCPUs (AMD EPYC, Intel Xeon).", "r²SCAN+rVV10 force constants in VASP, 4 runs (96 to 100 atoms): 411 to 1,082 s each on 16 vCPUs (AMD EPYC, Intel Xeon).", "r²SCAN+rVV10 elastic constants in VASP, 6 runs (96 to 100 atoms): 661 to 1,627 s each on 16 vCPUs (AMD EPYC, Intel Xeon).", "HSE06 levels in VASP, 4 runs (96 to 100 atoms): 169 to 551 s each on 16 vCPUs (AMD EPYC, Intel Xeon).", "r²SCAN optical spectrum in VASP, 4 runs (96 to 100 atoms): 428 to 1,289 s each on 16 vCPUs (AMD EPYC, Intel Xeon)."]}